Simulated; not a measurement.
{"formula": "Zr5Ru", "space_group": "C2/m", "property": "Mössbauer parameters", "of": {"nucleus": "99Ru"}, "method": {"name": "r²SCAN", "program": "dft", "known_error": "In our tests its isomer shifts missed 11 measured ones by 0.06 mm/s on average, of a range of 1.9."}, "notes": ["The parameters are for atoms at rest. Velocities are for the γ ray of 89.4 keV. The coupling is eQVzz, for the excited level's tabulated quadrupole moment Q of +231 mb (Stone, IAEA, INDC(NDS)-0833, 2021).", "The isomer shift is against Ru metal, from the density at the nucleus by a straight line that is fitted to the measured shifts of 11 sites. Four of those are complex ions, which we calculated in salts of our own choice. We haven't compared this nucleus's calculated couplings with measured ones."], "values": {"sites": {"Ru": {"isomer_shift_mm_per_s": 0.02, "quadrupole_coupling_mm_per_s": -0.47, "Vzz_1e21_V_per_m2": -6.04, "asymmetry": 0.63, "Vzz_axis": "at 89° to its shortest bond (to Zr)"}}}, "structure": {"cell": {"a": 11.007, "b": 3.319, "c": 7.403, "beta": 109.71}, "sites": [["Zr", "2a", 0, 0, 0], ["Zr", "4i", 0.3304, 0, 0.1873], ["Zr", "4i", 0.3567, 0, 0.6416], ["Ru", "2c", 0, 0, 0.5]], "relaxed_in": "r²SCAN", "starting_structure": "a calculated one from the Alexandria database"}, "ground_state": {"method": "r²SCAN", "program": "dft", "energy_above_hull_meV_per_atom": 46, "magnetic_order": "none"}, "notes_on_the_results": {"notes": ["By Löwdin's projections, Ru's d orbitals hold 7.44 electrons, and dxy + dx²−y² − (dxz + dyz)/2 − dz² is −0.02, with z along the axis of Vzz. These counts move charge from anions to cations, so they compare only between sites with like neighbours, and to about 0.03 electron. A positive imbalance makes Vzz more positive, but uneven p orbitals, which aren't counted, often outweigh it."]}, "run_times": {"this_property": ["r²SCAN single point with electric field gradients, 2 runs (6 atoms): 14 s (1,617 k-points) and 23 s (3,240 k-points) on 16 vCPUs (AMD EPYC).", "r²SCAN single point (6 atoms, 800 k-points): 34 s on 4 vCPUs (AMD EPYC).", "Together these used 12 vCPU-minutes."]}}